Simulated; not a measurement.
{"formula": "La2PdPt3Al4", "space_group": "P-4m2", "property": "electric field gradients and quadrupole couplings", "method": {"name": "r²SCAN", "program": "dft", "known_error": "In our tests on 74 crystals, 83 quadrupole couplings of various elements lay typically 10% from the measured ones, and within 25% four times in five, though small ones can be far off."}, "notes": ["Spin–orbit coupling is left out, which can move the gradients at and beside Pt. In our tests it moved some heavy elements' by next to nothing, and Bi's in Bi₂Se₃ by over half."], "caution": "Some of these results are doubtful; see the notes after them.", "values": {"sites": null}, "structure": {"cell": {"a": 4.378, "c": 10.19}, "sites": [["La", "2g", 0, 0.5, 0.2505], ["Pd", "1a", 0, 0, 0], ["Pt", "1b", 0.5, 0.5, 0], ["Pt", "2g", 0, 0.5, 0.6315], ["Al", "1c", 0.5, 0.5, 0.5], ["Al", "1d", 0, 0, 0.5], ["Al", "2g", 0, 0.5, 0.877]], "relaxed_in": "r²SCAN", "starting_structure": "a calculated one from the Alexandria database"}, "ground_state": {"method": "r²SCAN", "program": "dft", "energy_above_hull_meV_per_atom": 0, "magnetic_order": "none"}, "notes_on_the_results": {"notes": ["The gradients are for atoms at rest. Vzz is the tensor's principal value of largest size, in 10²¹ V/m², and η its asymmetry. A site's number counts its element's sites in the structure's order. None is given as a value, since a gradient at Pt didn't settle.", "At Pt1, Vzz = +11.5 along c and η = 0.", "The gradient at Pt2 didn't settle, since its Vzz of about +0.61 changes by 0.46 on a coarser mesh of k-points.", "By Löwdin's projections, Pt1's d orbitals hold 9.05 electrons, and dxy + dx²−y² − (dxz + dyz)/2 − dz² is −0.07, with z along the axis of Vzz. These counts move charge from anions to cations, so they compare only between sites with like neighbours, and to about 0.03 electron. A positive imbalance makes Vzz more positive, but uneven p orbitals, which aren't counted, often outweigh it.", "Vzz at other sites: La +6.16, Pd +9.50, Al1 −0.19, Al2 −0.16, Al3 +1.23 (with η = 0.86, so of unsure sign).", "At another element's site that isn't called unsure, a coarser mesh of k-points may change the gradient by up to a quarter, or by 0.04 × 10²¹ V/m² where it is small."]}, "run_times": {"this_property": ["r²SCAN single point with electric field gradients (10 atoms, 2,028 k-points, 800 eV cutoff): 94 s on 16 vCPUs (AMD EPYC).", "r²SCAN single point with electric field gradients (10 atoms, 968 k-points, 800 eV cutoff): 2.3 min on 4 vCPUs (AMD EPYC).", "r²SCAN single point (10 atoms, 432 k-points): 30 s on 4 vCPUs (AMD EPYC).", "Together these used 36 vCPU-minutes."]}}